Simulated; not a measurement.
{"formula": "Ra3Pb(SO4)4", "space_group": "Pm", "property": "relaxed structure and formation energy", "method": {"name": "r²SCAN", "program": "our DFT code", "known_error": "On oxides and halides in our tests, it missed measured formation enthalpies by 0.07 eV per atom and volumes by 1% on average."}, "notes": ["A learned potential took the relaxation's first steps, and DFT finished it. No distortion of lower symmetry was looked for, except any that an order of spins or orbitals brings, so the crystal may be unstable against one.", "The values with spin–orbit coupling rest on a further run, with no atom moved. All the others leave it out. In our tests on six compounds, our DFT code and VASP differed by 0.01 eV per atom on average in the coupling's effect on the formation energy.", "The hull is built from a list of measured and predicted phases of these elements, in the same method. Most of those were relaxed by a learned potential and then loosely by DFT, which in a few left the potential's cell as it was.", "Without spin–orbit coupling, which lowers free atoms of Tl, Pb, Bi and Po, the cohesive energy is too high.", "A label such as Ra1 counts that element's sites, in the structure's order.", "The formation energy is relative to bcc Ra, fcc Pb, orthorhombic S₈ and O₂ molecules.", "Our list of phases has no other structure of this formula, so none was compared.", "Nearly all the compounds of Ra from which the hull is built are copies of like elements' compounds, so a missing competing phase is likelier than usual.", "Radium has no stable isotope, so this crystal is radioactive.", "The gap in r²SCAN is typically 20 to 30% too narrow, by our tests.", "With spin–orbit coupling a gap in r²SCAN is usually too narrow, so it needn't be nearer the real one than the gap without."], "structure": {"cell": {"a": 7.233, "b": 5.52, "c": 8.965, "beta": 90.36}, "sites": [["Ra", "1a", 0, 0, 0], ["Ra", "1a", 0.1749, 0, 0.4965], ["Ra", "1b", 0.4996, 0.5, 0.8615], ["Pb", "1b", 0.6806, 0.5, 0.3634], ["S", "1a", 0.5234, 0, 0.1205], ["S", "1a", 0.6531, 0, 0.5973], ["S", "1b", 0.028, 0.5, 0.742], ["S", "1b", 0.144, 0.5, 0.2431], ["O", "1a", 0.4096, 0, 0.2539], ["O", "1a", 0.4088, 0, 0.9823], ["O", "1a", 0.7471, 0, 0.7431], ["O", "1a", 0.7828, 0, 0.4706], ["O", "1b", 0.2188, 0.5, 0.0907], ["O", "1b", 0.292, 0.5, 0.3579], ["O", "1b", 0.8883, 0.5, 0.8619], ["O", "1b", 0.9443, 0.5, 0.5922], ["O", "2c", 0.023, 0.2839, 0.2639], ["O", "2c", 0.1484, 0.2827, 0.7607], ["O", "2c", 0.5332, 0.2202, 0.5843], ["O", "2c", 0.6448, 0.2197, 0.1177]], "relaxed_in": "r²SCAN", "before_relaxation": {"source": "a guess, made by putting other elements into another crystal's structure, with its cell estimated from like compounds, by learned potentials and a fit to DFT's volumes", "space_group": "Pm", "cell": {"a": 7.224, "b": 5.538, "c": 8.937, "beta": 90.34}, "sites": [["Ra", "1a", 0, 0, 0], ["Ra", "1a", 0.1734, 0, 0.4962], ["Ra", "1b", 0.5049, 0.5, 0.8574], ["Pb", "1b", 0.6789, 0.5, 0.36], ["S", "1a", 0.5253, 0, 0.1178], ["S", "1a", 0.6531, 0, 0.5902], ["S", "1b", 0.0279, 0.5, 0.745], ["S", "1b", 0.1464, 0.5, 0.2415], ["O", "1a", 0.4071, 0, 0.2499], ["O", "1a", 0.414, 0, 0.9769], ["O", "1a", 0.7593, 0, 0.7317], ["O", "1a", 0.7745, 0, 0.4572], ["O", "1b", 0.2252, 0.5, 0.0894], ["O", "1b", 0.2916, 0.5, 0.3595], ["O", "1b", 0.8948, 0.5, 0.8718], ["O", "1b", 0.9322, 0.5, 0.599], ["O", "2c", 0.0238, 0.2844, 0.2607], ["O", "2c", 0.1497, 0.2831, 0.7594], ["O", "2c", 0.5318, 0.2194, 0.5828], ["O", "2c", 0.6471, 0.2197, 0.1174]]}}, "values": {"formation_energy_eV_per_atom": -2.201, "energy_above_hull_meV_per_atom": 7, "cohesive_energy_eV_per_atom": 4.89, "band_gap_eV": 5.51, "gap_is_direct": false, "least_direct_gap_eV": 5.54, "density_g_per_cm3": 5.89, "volume_Å3_per_atom": 14.91, "magnetic_order": "none", "formation_energy_with_spin_orbit_eV_per_atom": -2.183, "band_gap_with_spin_orbit_eV": 4.42, "least_direct_gap_with_spin_orbit_eV": 4.49, "dimensions_of_bonding": 3, "is_polar": true, "nearest_neighbours_Å": {"S–O": 1.46, "Pb–O": 2.7, "Ra–O": 2.77}, "neighbours": {"Ra1": "12 O at 2.84 to 3.28 Å [1 more O at 3.72 Å]", "Ra2": "12 O at 2.77 to 3.34 Å [1 more O at 3.81 Å]", "Ra3": "10 O at 2.81 to 3.04 Å [2 more O at 3.46 Å]", "Pb": "10 O at 2.70 to 3.01 Å [2 more O at 3.52 Å]", "S1, S2, S3 and S4": "4 O at 1.46 to 1.50 Å", "O1 and O3": "1 S at 1.46 to 1.47 Å and 1 Ra at 2.77 to 2.93 Å", "O2, O7 and O10": "1 S at 1.48 to 1.49 Å and 3 Ra at 2.81 to 3.13 Å", "O4": "1 S at 1.48 Å, 1 Ra at 2.84 Å and 2 Pb at 3.01 Å", "O5": "1 S at 1.47 Å and 3 Ra (1 at 2.90 and 2 at 3.28 Å)", "O6 and O8": "1 S at 1.47 to 1.48 Å, 1 Pb at 2.79 to 2.81 Å and 2 Ra at 3.15 to 3.34 Å", "O9, O11 and O12": "1 S at 1.49 to 1.50 Å, 2 Ra at 2.83 to 3.04 Å and 1 Pb at 2.70 to 2.89 Å"}, "shortest_distances_of_other_pairs_Å": {"Ra–S": 3.57}, "lowest_mixture_of_other_formulas": [{"formula": "RaSO4", "space_group": "Pnma", "share_of_atoms": 0.75, "formation_energy_eV_per_atom": -2.415, "structure_is_by_analogy": true}, {"formula": "PbSO4", "space_group": "Pnma", "share_of_atoms": 0.25, "formation_energy_eV_per_atom": -1.587}], "energy_above_that_mixture_meV_per_atom": 7}, "notes_on_the_results": {"notes": ["Through its 12 O, Ra1 shares faces with 2 Ra, edges with 6 Ra, 2 Pb and 5 S, and corners with 2 S. Through its 12 O, Ra2 shares faces with 2 Pb, edges with 6 Ra, 2 Pb and 5 S, and corners with 2 S. Through its 10 O, Ra3 shares faces with 2 Ra, edges with 4 Ra, 2 Pb and 3 S, and corners with 2 Ra and 4 S. Through its 10 O, Pb shares faces with 2 Ra, edges with 6 Ra and 3 S, and corners with 2 Pb and 4 S. Through its 4 O, each S shares edges with 1 to 5 Ra and 0 to 2 Pb, and corners with 1 to 4 Ra and 0 to 2 Pb.", "The relaxed crystal is itself among the listed phases, one built by analogy with a form of Ba₃PbS₄O₁₆.", "No moments survive from a start with parallel spins.", "The band gap is indirect, from a point near k = (0.01, 0.25, 0.46) to the zone-boundary point k = (0.5, 0.5, 0). The least direct gap lies at the zone-boundary point k = (0.5, 0.5, 0). Here k is in the reciprocal axes of the conventional cell."]}, "run_times": {"relaxation_and_ground_state": ["The learned potential PET-MAD, first guess at the structure, which DFT may not use (24 atoms): 18 s on 4 vCPUs (AMD EPYC).", "Our DFT code, r²SCAN single point, 2 runs (24 atoms): 45 s (18 k-points) and 3.1 min (24 k-points, spin-polarised) on 4 vCPUs (Intel Xeon).", "Our DFT code, r²SCAN relaxation, 2 runs (24 atoms): 81 s (120 k-points, 2 steps) and 3.5 min (24 k-points, 17 steps) on 16 vCPUs (Intel Xeon).", "Our DFT code, r²SCAN single point with band energies, 2 runs (24 atoms, 24 k-points): 49 s (bands at 49 k-points) and 62 s (bands at 76 k-points) on 16 vCPUs (Intel Xeon).", "Our DFT code, r²SCAN single point with band energies (24 atoms, 24 k-points, bands at 15 k-points): 1.7 min on 4 vCPUs (Intel Xeon).", "Our DFT code, r²SCAN+SOC single point with band energies, 2 runs (24 atoms, 18 k-points): 2.2 min (bands at 14 k-points) and 32 min (with a search for the band edges over many further k-points) on 16 vCPUs (Intel Xeon).", "Together these used 11 vCPU-hours."]}}